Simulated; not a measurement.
{"formula": "CsSb(PO4)2", "space_group": "P-3", "property": "lattice thermal conductivity", "of": {"temperature_K": 600}, "method": {"name": "the phonons' Boltzmann equation with three-phonon, four-phonon and isotope scattering, and wave-like tunnelling between branches, on forces from r²SCAN", "program": "The DFT code, phono3py 4.13 and FourPhonon 1.3, with our own scripts for the force constants", "known_error": "In our test of r²SCAN near 300 K on 7 crystals with such strongly damped phonons, it was typically a factor of 1.4 from the measured value, and mostly too low."}, "notes": ["The conductivity is a mean over directions, for the perfect lattice as it is at 0 K, whether or not that survives to this temperature.", "The force constants were fitted to the forces in 118 randomly displaced supercells, with Born charges found by perturbation theory with r²SCAN.", "The strongest bonds set the cubic forces' share, which says little of a loosely held atom.", "The carriers' medians are weighted by the heat that each mode carries, and that of the free path needn't be the product of the other two. These medians follow whichever modes still carry the heat, so more scattering can raise them.", "The carriers' speed along a direction is only its part that way, and the figures that name no direction are of the mean.", "Branches are counted from the lowest at each wavevector.", "The phonons' mesh has 847 wavevectors, and a listed mode's share of the heat is that of all its equivalent wavevectors together. The modes nearest Γ also stand for the longer waves that the mesh misses, so their shares, and those of the lowest frequencies, depend on the mesh. The four-phonon rates are sampled at random, so the lifetime and share of a mode that is scattered mostly that way can be far off.", "Tunnelling between branches is in the conductivity, and is left out of the shares of the heat and of the medians.", "An element's sites are numbered in the order in which the structure lists them.", "Wavevectors q are in the reciprocal axes of the conventional cell.", "The values leave out spin–orbit coupling.", "The remaining notes are on the crystal's structure and ground state.", "The gap in r²SCAN is typically 20 to 30% too narrow, by our tests."], "caution": "Some of these results are doubtful; see the notes after them.", "values": {"conductivity_W_per_m_K": 1.3, "conductivity_by_axis_W_per_m_K": {"a": 1.6, "b": 1.6, "c": 0.63}, "isotopically_pure_conductivity_W_per_m_K": 1.3, "conductivity_in_100_nm_grains_W_per_m_K": 1.2, "conductivity_by_axis_within_one_100_nm_grain_W_per_m_K": {"a": 1.5, "b": 1.5, "c": 0.55}, "frequency_below_which_heat_is_carried_in_100_nm_grains_cm-1": {"50%": 80, "90%": 407}, "percent_of_heat_by_the_lowest_three_branches_in_100_nm_grains": 40, "lattice_thermal_diffusivity_mm2_per_s": 0.55, "isochoric_heat_capacity_MJ_per_m3_K": 2.28, "heat_carriers": {"median_free_path_nm": 3.3, "median_speed_km_per_s": 2.4, "median_lifetime_ps": 1.7, "percent_of_heat_capacity_that_carries_half_the_heat": 2.5}, "heat_carriers_along_the_best_direction": {"median_speed_km_per_s": 1.8, "median_lifetime_ps": 1.2, "percent_of_heat_capacity_that_carries_half_the_heat": 1.7}, "heat_carriers_along_the_worst_direction": {"median_speed_km_per_s": 1.5, "median_lifetime_ps": 4.0, "percent_of_heat_capacity_that_carries_half_the_heat": 0.3}, "frequency_below_which_heat_is_carried_cm-1": {"50%": 67, "90%": 388}, "percent_of_heat_by_frequency_cm-1": {"0 to 100": 63, "100 to 200": 17, "200 to 300": 8, "300 to 400": 2, "400 to 500": 3, "500 to 600": 0, "600 to 700": 2, "over 700": 4}, "percent_of_heat_by_branch": {"1": 11, "2": 14, "3": 22, "4": 4, "5": 12, "6": 13, "7 to 36": 24}, "modes_that_carry_the_most_heat": [{"branch": 3, "at": "q = (1/11, 0, 0)", "equivalent_wavevectors": 6, "frequency_cm-1": 34, "speed_km_per_s": 4.1, "lifetime_ps": 12, "percent_of_heat": 6.5}, {"branch": 2, "at": "q = (1/11, 0, 0)", "equivalent_wavevectors": 6, "frequency_cm-1": 24, "speed_km_per_s": 2.8, "lifetime_ps": 22, "percent_of_heat": 5.7}, {"branch": 3, "at": "q = (0, 0, 1/7)", "equivalent_wavevectors": 2, "frequency_cm-1": 16, "speed_km_per_s": 3.0, "lifetime_ps": 42, "percent_of_heat": 3.0}, {"branch": 3, "at": "q = (0, 1/11, 1/7)", "equivalent_wavevectors": 6, "frequency_cm-1": 39, "speed_km_per_s": 4.0, "lifetime_ps": 5.2, "percent_of_heat": 2.2}, {"branch": 3, "at": "q = (1/11, 0, 1/7)", "equivalent_wavevectors": 6, "frequency_cm-1": 38, "speed_km_per_s": 3.8, "lifetime_ps": 4.8, "percent_of_heat": 1.8}, {"branch": 2, "at": "q = (1/11, 0, 1/7)", "equivalent_wavevectors": 6, "frequency_cm-1": 27, "speed_km_per_s": 2.8, "lifetime_ps": 7.8, "percent_of_heat": 1.6}, {"branch": 2, "at": "q = (0, 1/11, 1/7)", "equivalent_wavevectors": 6, "frequency_cm-1": 26, "speed_km_per_s": 2.6, "lifetime_ps": 8.3, "percent_of_heat": 1.5}, {"branch": 3, "at": "q = (0, 1/11, 2/7)", "equivalent_wavevectors": 6, "frequency_cm-1": 47, "speed_km_per_s": 3.6, "lifetime_ps": 4.4, "percent_of_heat": 1.1}], "heat_capacity_weighted_anharmonic_linewidth_percent_of_frequency": 5.3, "that_linewidth_without_four_phonon_scattering_percent": 3.0, "cubic_forces_at_classical_thermal_displacements_percent_of_harmonic": 19, "four_phonon_percent_of_heat_carrying_phonons_scattering": 29, "tunnelling_percent_of_conductivity": 25}, "structure": {"cell": {"a": 4.851, "c": 9.269}, "sites": [["Cs", "1a", 0, 0, 0], ["Sb", "1b", 0, 0, 0.5], ["P", "2d", "1/3", "2/3", 0.3123], ["O", "2d", "1/3", "2/3", 0.1528], ["O", "6g", 0.0551, 0.3498, 0.3745]], "relaxed_in": "r²SCAN", "starting_structure": "a measured one from the Crystallography Open Database"}, "ground_state": {"method": "r²SCAN", "program": "dft", "energy_above_hull_meV_per_atom": 0, "magnetic_order": "none"}, "notes_on_the_results": {"notes": ["The conductivity would be 43% higher without four-phonon scattering, and unchanged in the relaxation-time approximation.", "Our own correction for the longest sound waves, which phono3py's mesh samples poorly, gives 8% of the conductivity.", "The grains' walls are taken to scatter every phonon. The conductivity in grains includes 0.31 W/(m K) of tunnelling, which was calculated again with the walls' scattering added to the modes' widths. The values by axis within one grain include tunnelling.", "Tunnelling isn't calculated again for the mean values without four-phonon scattering and with one isotope of each element, but is held at 0.31 W/(m K).", "By the fitted force constants, the lowest optical mode at Γ is 58 cm⁻¹, moving the atoms mostly perpendicular to c, with 68% of its kinetic energy on Cs, 14% on O (13% on O2) and 13% on Sb; and the lowest mode of the waves that double the cell, at A, is 37 cm⁻¹, moving the atoms mostly perpendicular to c, with 41% of its kinetic energy on Sb, 40% on O (34% on O2) and 19% on P. Under 40 cm⁻¹ the fit can be off by tens of cm⁻¹, and can hide a weak instability. A mode can be low because its atoms are heavy, so these shares needn't show which atom is held most loosely.", "At 600 K its phonons are strongly damped. Heat then also shifts their frequencies, which is left out, and can change the value by a third or more.", "A separate calculation of its harmonic spectrum, by frozen waves, found no imaginary mode at its own wavevectors."]}, "run_times": {"this_property": ["Drawing of randomly displaced supercells: 2 s on 4 vCPUs (AMD EPYC).", "r²SCAN single point, 72 runs: from 11 s (36 atoms, 6 k-points) to 26 s (60 atoms, 4 k-points) on 4 vCPUs (AMD EPYC), summing to 22 min.", "r²SCAN single point, 50 runs: from 7 s to 12 s (both of those: 48 atoms, 2×2×2 k-mesh) on 16 vCPUs (AMD EPYC), summing to 7.2 min.", "r²SCAN DFPT permittivity and Born charges with their ground state (12 atoms, 75 k-points, further k-points of its own for the field's response): 12 s on 16 vCPUs (AMD EPYC).", "phono3py and FourPhonon, phonon Boltzmann transport with three-phonon scattering and randomly sampled four-phonon processes, after a fit of force constants to given forces (12 atoms, 847 three-phonon q-points): 5.2 min on 16 vCPUs (AMD EPYC).", "Together these used 4.8 vCPU-hours."]}}